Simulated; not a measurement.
{"formula": "Sr3CaO4", "space_group": "Pm-3m", "property": "quasiparticle band gap", "method": {"name": "G₀W₀ from r²SCAN, without phonons or spin–orbit coupling, but for the values that name the coupling", "program": "dft", "known_error": "In our tests on 25 oxides such as SnO₂, CaO and LaAlO₃, G₀W₀ from r²SCAN missed 12 measured band gaps by 0.4 eV on average, either way, and lay 0.3 above 13 edges of absorption."}, "notes": ["For the gap with spin–orbit coupling, each band edge is moved as the coupling moves it in r²SCAN.", "Excitons absorb light below this gap: by some tens of meV in a covalent semiconductor, by up to several tenths of an eV in an oxide, and by 1 to 4 eV where molecular ions or separate groups, such as NO₂⁻ or VO₄³⁻, hold them.", "The DFT code gives the quasiparticle levels, and our own scripts extrapolate them in plane waves and k-points and interpolate them onto a denser mesh of k-points."], "caution": "The crystal's structure or ground state is in some doubt; see the notes after the results.", "values": {"band_gap_eV": 5.8, "gap_type": "direct", "valence_top_at": "Γ", "conduction_bottom_at": "Γ", "least_direct_gap_eV": 5.8, "numerical_error_eV": 0.08, "quasiparticle_weight_at_valence_top": 0.77, "quasiparticle_weight_at_conduction_bottom": 0.85, "gap_between_the_same_states_in_r²SCAN_eV": 3.82, "gap_between_the_same_states_with_bare_exchange_eV": 13.5, "band_gap_with_spin_orbit_eV": 5.78, "least_direct_gap_with_spin_orbit_eV": 5.78}, "structure": {"cell": {"a": 5.082}, "sites": [["Sr", "3c", 0, 0.5, 0.5], ["Ca", "1a", 0, 0, 0], ["O", "1b", 0.5, 0.5, 0.5], ["O", "3d", 0.5, 0, 0]], "relaxed_in": "r²SCAN", "starting_structure": "a calculated one from the Materials Project"}, "ground_state": {"method": "r²SCAN", "program": "dft", "energy_above_hull_meV_per_atom": 37, "band_gap_eV": 3.82, "magnetic_order": "none"}, "notes_on_the_results": {"notes": ["On 32 k-points, with the screening and the empty bands cut off at 100 eV, G₀W₀'s gap is an unconverged 5.22 eV. Extrapolating the mesh, from 16 and 32 points, changes that by +0.03 eV. Extrapolating the basis, by runs with harder PAW files and cutoffs of up to 400 eV on a coarser mesh, and by a remainder that is fitted to higher cutoffs in small cells, changes it by +0.55 eV. The numerical error is about ±0.08 eV, mostly from the basis.", "The remaining notes are on the crystal's structure and ground state.", "Another structure of this formula, one from Alexandria in space group Cmmm, lies 11 meV per atom below the crystal."]}, "run_times": {"this_property": ["G₀W₀@r²SCAN quasiparticle energies with their ground state, 5 runs (8 atoms): from 5 s (4 k-points, 330 bands, 100 eV screening cutoff) to 17 s (4 k-points, 1,281 bands, 260 eV screening cutoff) on 4 vCPUs (Intel Xeon), summing to 48 s.", "G₀W₀@r²SCAN quasiparticle energies with their ground state (8 atoms, 4 k-points, 2,416 bands, 400 eV screening cutoff): 23 s on 16 vCPUs (Intel Xeon).", "r²SCAN single point with band energies (8 atoms, 5×5×5 k-mesh, bands at 3 k-points): 5 s on 4 vCPUs (Intel Xeon 6975P-C).", "r²SCAN+SOC single point with band energies (8 atoms, 5×5×5 k-mesh, with a search for the band edges over many further k-points): 8 s on 4 vCPUs (Intel Xeon 6975P-C).", "Together these used 10 vCPU-minutes."]}}